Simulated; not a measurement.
{"formula": "TlScS2", "space_group": "P6_3/mmc", "property": "effective masses", "method": {"name": "r²SCAN without spin–orbit coupling or phonons, as the bare bands' conductivity masses, averaged over each edge's carriers at 300 K", "program": "The DFT code and BoltzTraP2 26.3.1", "known_error": "Without spin–orbit coupling, masses in compounds of Tl, Pb, Bi, Po or At can be far off, and in our tests on two lead chalcogenides were about four times the measured ones or more."}, "notes": ["A carrier's mass is the harmonic mean over directions.", "The distance to the next band is the least at one k-point, among the states within 0.1 eV of the edge.", "Spin–orbit coupling on its heavy atoms can change the masses markedly.", "Coordinates of k are in the reciprocal axes of the conventional cell.", "The remaining notes are on the crystal's structure and ground state.", "With spin–orbit coupling a gap in r²SCAN is usually too narrow, so it needn't be nearer the real one than the gap without."], "caution": "The crystal's structure or ground state is in some doubt; see the notes after the results.", "structure": {"cell": {"a": 3.785, "c": 14.961}, "sites": [["Tl", "2c", "1/3", "2/3", 0.25], ["Sc", "2a", 0, 0, 0], ["S", "4f", "1/3", "2/3", 0.5945]], "relaxed_in": "r²SCAN", "starting_structure": "a calculated one from the Materials Project"}, "values": {"electron_mass_mₑ": 1.1, "electron_masses_by_direction_mₑ": {"in the ab plane": 0.98, "along c": 1.7}, "electron_density_of_states_mass_mₑ": 4.2, "effective_density_of_conduction_states_at_300_K_per_cm3": 2.2e+20, "conduction_bottom_at": "near k = (0.48, 0.04, 0)", "distance_to_the_next_conduction_band_eV": 0.0, "hole_mass_mₑ": 0.37, "hole_masses_by_direction_mₑ": {"in the ab plane": 0.81, "along c": 0.18}, "hole_density_of_states_mass_mₑ": 0.48, "effective_density_of_valence_states_at_300_K_per_cm3": 8.4e+18, "valence_top_at": "Γ", "distance_to_the_next_valence_band_eV": 0.83}, "ground_state": {"method": "r²SCAN", "program": "dft", "energy_above_hull_meV_per_atom": 0, "magnetic_order": "none"}, "notes_on_the_results": {"notes": ["The remaining notes are on the crystal's structure and ground state.", "Without spin–orbit coupling, a narrow gap in r²SCAN of a compound of Sb, Te, Hg or Tl can be too wide as well as too narrow."]}, "run_times": {"this_property": ["r²SCAN single point with band energies, 4 runs (8 atoms, 72 k-points): from 7 s (bands at 1 k-point) to 17 s (bands at 111 k-points) on 4 vCPUs (AMD EPYC), summing to 46 s.", "r²SCAN single point with band energies, 3 runs (8 atoms, 72 k-points): from 8 s (bands at 241 k-points) to 10 s (bands at 320 k-points) on 16 vCPUs (AMD EPYC), summing to 27 s.", "BoltzTraP2, band interpolation and Boltzmann transport (8 atoms, 5 bands, 487 irreducible k-points): 39 s on 4 vCPUs (AMD EPYC).", "Together these used 13 vCPU-minutes."]}}